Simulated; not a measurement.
{"formula": "LiMnIO6", "space_group": "P312", "property": "band gap", "method": {"name": "HSE06, without phonons or spin–orbit coupling, but for the values that name the coupling", "program": "dft", "known_error": "In our tests on 44 magnetic insulators of 3d metals, HSE06 missed the measured gap, mostly an edge of absorption, by 0.7 eV on average, and was usually too wide."}, "notes": ["Whether the gap is direct is judged in the zone of the magnetic cell, which is twice as large as the crystal's primitive cell and folds its bands.", "Excitations within a partly filled d shell can absorb light far below this gap.", "That is with the moments along c, and is only an estimate, since a magnet's band edges may be other states in the two methods.", "The remaining notes are on the crystal's structure and ground state.", "r²SCAN can choose the wrong magnetic order, or give one to a crystal that really has none."], "values": {"band_gap_eV": 3.95, "gap_type": "indirect", "least_direct_gap_eV": 4.18, "band_gap_with_spin_orbit_eV": 3.95}, "structure": {"cell": {"a": 4.964, "c": 4.699}, "sites": [["Li", "1a", 0, 0, 0], ["Mn", "1d", "1/3", "2/3", 0.5], ["I", "1f", "2/3", "1/3", 0.5], ["O", "6l", 0.3666, 0.0014, 0.7213]], "relaxed_in": "r²SCAN", "starting_structure": "a calculated one, made by putting other elements into a structure from the Materials Project or the Crystallography Open Database and relaxing it with the learned potential PET-OMat"}, "ground_state": {"method": "r²SCAN", "program": "dft", "energy_above_hull_meV_per_atom": 18, "band_gap_eV": 2.38, "band_gap_with_spin_orbit_eV": 2.38, "magnetic_order": "antiferromagnetic"}, "notes_on_the_results": {"notes": ["Spin–orbit coupling doesn't change the gap in r²SCAN on this structure, and so is taken not to change HSE06's."]}, "run_times": {"this_property": ["HSE06 single point with band energies (18 atoms, 36 k-points, bands at 5 k-points, spin-polarised): 35 s on 16 vCPUs (AMD EPYC)."]}}